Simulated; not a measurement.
{"formula": "ZnSiSb2", "space_group": "I-42d", "property": "point defect", "of": {"defect": "P on Si's site"}, "method": {"name": "r²SCAN+rVV10 supercell at one k-point, searched from several starting structures in PBEsol, corrected for its size, and set against HSE06's band edges", "program": "VASP 6.6.1, with our DFT code for the band edges and the permittivity, and pydefect 0.10.1 for the correction"}, "notes": ["Charges from +1 to −3 were calculated, in a supercell of 48 atoms whose images lie 11.2 Å apart. There, at one mean-value k-point, away from Γ, VASP relaxed 20 defect structures with PBEsol, and then, with r²SCAN+rVV10, the best at each charge that the defect held. A relaxation stops, often at its first step in the second functional, once it is predicted to gain under 4 meV more in the first or 8 meV in the second, and that gain is counted. One that runs out of steps may have up to 50 meV left. The size correction (after Kumagai and Oba) uses a static permittivity of 14.8 to 15.1 by axis.", "Only the nearest neighbours are listed, so longer bonds may be left out.", "The remaining notes are on the crystal's structure and ground state.", "Without spin–orbit coupling, a narrow gap in r²SCAN+rVV10 of a compound of Sb, Te, Hg or Tl can be too wide as well as too narrow.", "With spin–orbit coupling a gap in r²SCAN+rVV10 is usually too narrow, so it needn't be nearer the real one than the gap without."], "caution": "Some of these results are doubtful; see the notes after them.", "structure": {"cell": {"a": 6.038, "c": 11.898}, "sites": [["Zn", "4a", 0, 0, 0], ["Si", "4b", 0, 0, 0.5], ["Sb", "8d", 0.2541, 0.25, 0.125]], "relaxed_in": "r²SCAN+rVV10", "starting_structure": "a calculated one from the Alexandria database"}, "values": {"host_band_gap_eV": 1.18, "stable_charges": [1, 0, -1], "transition_levels": [{"charges": "+1/0", "above_valence_band_eV": 0.65, "below_conduction_band_eV": 0.53}, {"charges": "0/-1", "above_valence_band_eV": 0.91, "below_conduction_band_eV": 0.26}], "formation_energy_with_fermi_level_at_valence_band_top_eV": {"+1": 1.02, "0": 1.66, "-1": 2.57, "-2": 3.85}, "formation_energy_with_fermi_level_in_mid_gap_eV": 1.6, "growth_for_these_energies": {"favours_the_defect": "most", "chemical_potentials_from_elements_at_0_K_eV": {"P": -0.71, "Si": 0.0}, "in_equilibrium_with": ["the phases into which the crystal would decompose, in its place", "elemental Sb", "elemental Si", "solid ZnSb₂ (structure by analogy)", "solid ZnSiP₂ from the Materials Project"]}, "unpaired_electrons": {"+1": 0, "0": 1, "-1": 0}, "capture_of_a_carrier": {"charge_before": 0, "captures": "hole", "zero_phonon_line_eV": 0.64, "relaxation_energy_eV": 0.08, "mean_phonon_energy_meV": null, "huang_rhys_factor": null, "classical_barrier_to_nonradiative_capture_eV": null, "emission_peak_if_radiative_eV": 0.57, "emission_width_at_300_K_eV": 0.15}}, "ground_state": {"method": "r²SCAN+rVV10", "program": "our DFT code", "energy_above_hull_meV_per_atom": 40, "magnetic_order": "none"}, "notes_on_the_results": {"notes": ["Aligned by the mean electrostatic potential, HSE06's valence-band top lies 0.19 eV below r²SCAN+rVV10's, and its conduction-band bottom 0.16 eV above r²SCAN+rVV10's, whose gap is 0.83 eV with the supercell's settings. These values leave out spin–orbit coupling, which narrows the ground state's gap by 0.19 eV. Unless it is said below, a deep level stays put while those edges move, so its depth changes by that edge's shift.", "At a charge of +1, it has 4 Sb at 2.60 Å, where Si had 4 Sb at 2.59 Å. At a charge of 0, with one unpaired electron and 72% of the atoms' spin on one P and four Sb, it has 4 Sb at 2.64 Å, where Si had 4 Sb at 2.59 Å. At a charge of −1, it has 3 Sb at 2.56 Å and 1 Zn at 3.11 Å, where Si had 4 Sb at 2.59 Å (of which 1 Sb is now 3.80 Å away), and lies 1.6 Å off the site.", "At a charge of −3 it or the atoms near it can rearrange, but the best such structure that was found misses being stable by 0.22 eV where it comes nearest: it has 3 Sb at 2.48 to 2.74 Å and 1 Zn at 2.91 Å, where Si had 4 Sb at 2.59 Å (of which 1 Sb is now 3.82 Å away), and lies 1.7 Å off the site.", "These energies put the crystal 40 meV per atom above its competing phases of other formulas, so it is taken as level with them, which narrows the chemical potentials' range or fixes them.", "At a charge of 0 the defect can capture a hole from the valence-band top, which frees 0.64 eV. The atoms then move, by 2.0 amu^½ Å in mass-weighted distance, and give 0.08 eV to phonons, so the emission peaks at 0.57 eV. They relax too little within the cell for the phonons' energy to be told from noise, but by a classical estimate the band is 0.15 eV wide at half its height at 300 K. As it came, that energy is 22 meV, for a Huang–Rhys factor of 3.6, which is only for information. The two states' parabolas cross 1.0 eV up, which is the classical barrier to capture without light. Any error in HSE06's gap passes into these energies. With so little relaxation the barrier can't be told from noise either. In our tests in GaN, this method's emission peaks were 0.15 to 0.9 eV too low.", "These numbers aren't settled, and are only for information. With the Fermi level at the valence-band top, the formation energy came out at 5.15 eV at a charge of −3."], "on_the_method": {"known_error": "Twenty donors' levels were 0.15 eV from measured ones on average, but the seven deeper than 0.1 eV were 0.4 off and the worst 1.4; formation energies were 0.5 eV off for Schottky and Frenkel pairs, nearly all in halides, and a like calculation of neutral oxygen vacancies was 0.8 eV off."}}, "run_times": {"this_property": ["Our DFT code, r²SCAN single point, 2 runs (8 atoms): 7 s (75 k-points) and 12 s (200 k-points) on 4 vCPUs (AMD EPYC).", "Our DFT code, r²SCAN single point with band energies, 2 runs (8 atoms, 5×5×5 k-mesh): 12 s (bands at 24 k-points) and 17 s (bands at 70 k-points) on 4 vCPUs (AMD EPYC).", "Our DFT code, HSE06 single point with band energies (8 atoms, 75 k-points, bands at 5 k-points): 73 s on 16 vCPUs (Intel Xeon).", "Our DFT code, r²SCAN single point with band energies (8 atoms, 5×5×5 k-mesh, bands at 4 k-points): 13 s on 4 vCPUs (Intel Xeon).", "Our DFT code, r²SCAN DFPT Γ-point phonons, permittivity and Born charges with their ground state (8 atoms, 5×5×5 k-mesh, 9×9×9 k-mesh for the density and further k-points of its own for the field's response): 2.8 min on 16 vCPUs (Intel Xeon).", "pydefect, finite-size charge corrections, 23 runs: 1 to 3 s each on 4 vCPUs, summing to 55 s.", "Its runs, timed or not, include those on the perfect crystal, and any on an element, but not those behind its hull of competing phases."]}}